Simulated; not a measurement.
{"formula": "Ba2Pd(AsO4)2", "space_group": "C2/m", "property": "band gap", "method": {"name": "HSE06, without phonons or spin–orbit coupling, but for the values that name the coupling", "program": "dft", "known_error": "We have no test on such crystals, and in our tests on nine compounds of Pd, Pt or Ir without moments, none an oxide, fluoride or chloride, HSE06 missed the measured gap by 0.3 eV on average, either way."}, "notes": ["If this gap lies between the filled and the empty d levels of Pd, excitations within that shell can absorb light far below it.", "Coordinates of k are in the reciprocal axes of the conventional cell."], "values": {"band_gap_eV": 3.67, "gap_type": "direct", "valence_top_at": "zone-boundary point k = (0.5, 0.5, 0)", "conduction_bottom_at": "zone-boundary point k = (0.5, 0.5, 0)", "least_direct_gap_eV": 3.67, "band_gap_with_spin_orbit_eV": 3.65}, "structure": {"cell": {"a": 12.477, "b": 5.365, "c": 7.104, "beta": 106.21}, "sites": [["Ba", "4i", 0.3284, 0, 0.2849], ["Pd", "2a", 0, 0, 0], ["As", "4i", 0.3644, 0, 0.7946], ["O", "4i", 0.2336, 0, 0.6441], ["O", "4i", 0.4567, 0, 0.6657], ["O", "8j", 0.1268, 0.2488, 0.0512]], "relaxed_in": "r²SCAN", "starting_structure": "a calculated one, made by putting other elements into a structure from the Materials Project or the Crystallography Open Database and relaxing it with the learned potential PET-OMat"}, "ground_state": {"method": "r²SCAN", "program": "dft", "energy_above_hull_meV_per_atom": 13, "band_gap_eV": 2.0, "magnetic_order": "none"}, "notes_on_the_results": {"notes": ["The gap with spin–orbit coupling is HSE06's, less the 0.02 eV that the coupling takes from the gap in r²SCAN on this structure."]}, "run_times": {"this_property": ["HSE06 single point with band energies (13 atoms, 48 k-points, bands at 3 k-points): 26 s on 16 vCPUs (AMD EPYC).", "r²SCAN+SOC single point with band energies (13 atoms, 48 k-points, with a search for the band edges over many further k-points): 15 s on 16 vCPUs (AMD EPYC).", "Together these used 11 vCPU-minutes.", "Of these, the runs added for a study of the band edges with spin–orbit coupling (methods run: r²SCAN+SOC) used 4.0 vCPU-minutes.", "A calculation may also rest on runs that weren't added for it."]}}